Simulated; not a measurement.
{"formula": "Rh2Ge3S3", "space_group": "R-3", "property": "effective masses", "method": {"name": "r²SCAN without spin–orbit coupling or phonons, as the bare bands' conductivity masses, averaged over each edge's carriers at 300 K", "program": "The DFT code and BoltzTraP2 26.3.1", "known_error": "We have no test on the edges of a gap that may lie between d levels, whose masses depend strongly on the functional."}, "notes": ["A carrier's mass is the harmonic mean over directions.", "The distance to the next band is the least at one k-point, among the states within 0.1 eV of the edge.", "Coordinates of k are in the reciprocal axes of the conventional cell."], "values": {"electron_mass_mₑ": 1.4, "electron_masses_by_direction_mₑ": {"in the ab plane": 1.5, "along c": 1.3}, "electron_density_of_states_mass_mₑ": 4.3, "effective_density_of_conduction_states_at_300_K_per_cm3": 2.2e+20, "conduction_bottom_at": "near k = (0.37, −0.12, 0.5)", "distance_to_the_next_conduction_band_eV": 0.03, "hole_mass_mₑ": 0.31, "hole_masses_by_direction_mₑ": {"in the ab plane": 0.32, "along c": 0.29}, "hole_density_of_states_mass_mₑ": 0.29, "effective_density_of_valence_states_at_300_K_per_cm3": 3.9e+18, "valence_top_at": "Γ", "distance_to_the_next_valence_band_eV": 0.96}, "structure": {"cell": {"a": 11.743, "c": 14.449}, "sites": [["Rh", "6c", 0, 0, 0.2489], ["Rh", "18f", 0.0007, 0.4988, 0.7527], ["Ge", "18f", 0.0173, 0.1801, 0.3392], ["Ge", "18f", 0.0564, 0.599, 0.6018], ["S", "18f", 0.0259, 0.1883, 0.8339], ["S", "18f", 0.0501, 0.5959, 0.0953]], "relaxed_in": "r²SCAN", "starting_structure": "a calculated one from the Materials Project"}, "ground_state": {"method": "r²SCAN", "program": "dft", "energy_above_hull_meV_per_atom": 0, "magnetic_order": "none"}, "notes_on_the_results": {"notes": ["The remaining notes are on the crystal's structure and ground state.", "At its size, the gap in r²SCAN is typically 20 to 40% too narrow, by our tests, and can be under half the real one."]}, "run_times": {"this_property": ["r²SCAN single point with band energies, 7 runs (32 atoms, 54 k-points): from 12 s (bands at 1 k-point) to 2.6 min (bands at 320 k-points) on 16 vCPUs (AMD EPYC), summing to 8.3 min.", "BoltzTraP2, band interpolation and Boltzmann transport (32 atoms, 9 bands, 544 irreducible k-points): 15 s on 4 vCPUs (AMD EPYC).", "Together these used 2.2 vCPU-hours."]}}